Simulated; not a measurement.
{"formula": "KBe2B3O7", "space_group": "C2/c", "property": "spin–orbit splittings at the band edges", "method": {"name": "r²SCAN with spin–orbit coupling", "program": "dft", "known_error": "In our tests on 11 semiconductors with no atom heavier than tellurium, r²SCAN's split-off energies were typically 5% under the measured ones (in Carrier and Wei, arXiv:cond-mat/0403409), while its gaps are usually too narrow, and its spin splittings have had only one test against measurement (Sakano et al., arXiv:1205.3005)."}, "notes": ["The bands, and so the gap, were made self-consistent with spin–orbit coupling, with no atom moved.", "The crystal has an inversion, which with time reversal keeps every level twofold, so no band's spins are split.", "Coordinates of k are in the reciprocal axes of the conventional cell.", "The remaining notes are on the crystal's structure and ground state.", "The gap in r²SCAN is typically 20 to 30% too narrow, by our tests."], "structure": {"cell": {"a": 10.395, "b": 8.984, "c": 6.531, "beta": 114.71}, "sites": [["K", "4e", 0, 0.1777, 0.25], ["Be", "8f", 0.1545, 0.2097, 0.843], ["B", "4e", 0, 0.5502, 0.25], ["B", "8f", 0.2485, 0.0193, 0.1836], ["O", "4e", 0, 0.7024, 0.25], ["O", "8f", 0.1142, 0.4661, 0.2643], ["O", "8f", 0.1502, 0.0705, 0.6969], ["O", "8f", 0.2211, 0.1658, 0.1174]], "relaxed_in": "r²SCAN", "starting_structure": "a measured one from the Crystallography Open Database"}, "values": {"r²SCAN_gap_without_the_coupling_eV": 6.17, "r²SCAN_gap_with_the_coupling_eV": 6.17, "valence_top_at": "near k = (0, 0.5, 0)", "conduction_bottom_at": "Γ", "valence_spin_splitting_meV": 0, "valence_spin_splitting_coefficient_α_eV_Å": 0, "conduction_spin_splitting_meV": 0, "conduction_spin_splitting_coefficient_α_eV_Å": 0}, "ground_state": {"method": "r²SCAN", "program": "dft", "energy_above_hull_meV_per_atom": 8, "magnetic_order": "none"}, "notes_on_the_results": {"notes": ["Without the coupling, neither edge is a threefold level that lies clear of the other bands, so no split-off energy is given."]}, "run_times": {"this_property": ["r²SCAN+SOC single point with band energies (26 atoms, 36 k-points, with a search for the band edges over many further k-points): 12 s on 16 vCPUs (AMD EPYC)."]}}